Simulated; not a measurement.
{"formula": "InSn(BF4)F2", "space_group": "C2", "property": "band gap under pressure", "method": {"name": "r²SCAN+rVV10, from cells of slightly less and more volume with the shape and atoms relaxed, at 0 K", "program": "dft", "known_error": "In our tests of r²SCAN on nine mostly stiff crystals without moments, the gap's dE/d ln V was on average 1.0 eV from the measured one and its dE/dP 7 meV per GPa, though a soft crystal's error per GPa can be many times that."}, "notes": ["Its molecules, chains or layers are only weakly bound to one another, so the modulus, and any slope per GPa, is rough.", "The slopes leave out spin–orbit coupling, which can change them.", "The remaining notes are on the crystal's structure and ground state.", "The gap of a halide in r²SCAN+rVV10 is typically 25 to 35% too narrow, by our tests."], "caution": "Some of these results are doubtful; see the notes after them.", "values": {"gap_slope_with_pressure_meV_per_GPa": -874, "gap_slope_with_log_volume_eV": 5.29, "least_direct_gap_slope_with_log_volume_eV": null, "hydrostatic_bulk_modulus_GPa": 6.1}, "structure": {"cell": {"a": 6.733, "b": 13.036, "c": 5.359, "beta": 132.34}, "sites": [["In", "2a", 0, 0, 0], ["Sn", "2b", 0, 0.7475, 0.5], ["B", "2b", 0, 0.2587, 0.5], ["F", "4c", -0.0763, 0.3192, 0.2341], ["F", "4c", 0.2184, 0.6313, 0.8378], ["F", "4c", 0.2159, 0.195, 0.6059]], "relaxed_in": "r²SCAN+rVV10", "starting_structure": "a calculated one from the Alexandria database"}, "ground_state": {"method": "r²SCAN+rVV10", "program": "dft", "energy_above_hull_meV_per_atom": 79, "band_gap_eV": 3.11, "band_gap_with_spin_orbit_eV": 3.08, "magnetic_order": "none"}, "notes_on_the_results": {"notes": ["With 2% less and more volume (steps of 0.02 in ln V), and the shape and atoms relaxed, the pressure changes by +0.12 and −0.12 GPa, which is a bulk modulus of 6.1 GPa. Each 1% of volume changes a by 0.14%, b by 0.86% and c by 0.26%, and the angles too.", "The r²SCAN+rVV10 gap changes by −109 meV when squeezed and by +103 meV when stretched, so dE/d ln V is 5.29 eV and dE/dP is −873.9 meV per GPa.", "The least direct gap changes by 0 meV when squeezed and by +8 meV when stretched. Those make no single slope. The squeezed side alone gives a dE/d ln V of 0.01 eV and the stretched side 0.41, and neither counts as a result.", "A small strain leads to a lower energy, so the structure may be unstable, and these results are for it with its symmetry kept.", "The remaining notes are on the crystal's structure and ground state.", "The crystal's relaxation moved far from the starting structure."]}, "run_times": {"this_property": ["r²SCAN+rVV10 relaxation in a fixed cell, 9 runs (9 atoms, 216 k-points): from 9 s (1 step) to 24 s (7 steps) on 16 vCPUs (AMD EPYC), summing to 2.5 min.", "r²SCAN+rVV10 single point with band energies, 3 runs (9 atoms, 63 k-points, bands at 71 k-points): 16 to 20 s each on 4 vCPUs (AMD EPYC), summing to 55 s.", "Together these used 44 vCPU-minutes."]}}